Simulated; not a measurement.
{"formula": "Sb2P5O16", "space_group": "Pc", "property": "magnetic ground state among collinear orders", "method": {"name": "r²SCAN", "program": "dft", "known_error": "On insulators without a U in our tests, it told rightly whether a magnet has a net moment or is an antiferromagnet in 124 of 135, missed measured ordered moments by 0.4 μB on average, and gave an order to 9 of 22 that really have none. Its competing phases and elements may have used any of our builds. Put on one zero, their energies agreed within 0.13 meV per atom in nine of ten, but about one magnetic run in fifty ended in another state."}, "notes": ["The moments are spins alone, and a site's is that within a sphere whose radius is about 0.4 of its atom's shortest bond.", "A label such as Sb1 counts that element's sites, in the structure's order.", "The values with spin–orbit coupling rest on a further run, with no atom moved and the spins started along c. All the others leave it out."], "caution": "Some of these results are doubtful; see the notes after them.", "values": {"magnetic_order": "ferromagnetic", "kind_of_order_is_decided_in_this_method": false, "net_moment_μB_per_formula_unit": 1.0, "magnetisation_T": 0.031, "site_moments_μB": {"Sb1": 0.16, "O1": 0.13, "O2": 0.09, "O3": 0.09, "O15": 0.06, "O16": 0.03}, "with_spin_orbit": {"sizes_of_spin_moments_μB": {"Sb": {"from": 0.0, "to": 0.16}}, "net_spin_moment_μB_per_formula_unit": 1.0}, "without_it_on_the_same_k_points": {"sizes_of_spin_moments_μB": {"Sb": {"from": 0.0, "to": 0.16}}, "net_spin_moment_μB_per_formula_unit": 1.0}, "list_of_orders": [{"order": "spins opposed in none of the Sb1–Sb1 pairs at 5.86 Å, all at 7.31 Å and all at 9.56 Å", "energy_meV_per_magnetic_atom": -0.2}, {"order": "spins opposed in none of the Sb1–Sb1 pairs at 5.86 Å, all at 7.31 Å and none at 9.56 Å", "energy_meV_per_magnetic_atom": -0.2}, {"order": "spins opposed in none of the Sb1–Sb1 pairs at 5.86 Å, none at 7.31 Å and all at 9.56 Å", "energy_meV_per_magnetic_atom": 0.0}, {"order": "parallel spins", "energy_meV_per_magnetic_atom": 0}, {"order": "spins opposed in all of the Sb1–Sb1 pairs at 5.86 Å, none at 7.31 Å and all at 9.56 Å", "energy_meV_per_magnetic_atom": 0.6}]}, "structure": {"cell": {"a": 7.311, "b": 10.575, "c": 10.509, "beta": 111.26}, "sites": [["Sb", "2a", 0, 0.1222, 0], ["Sb", "2a", 0.4669, 0.3652, 0.3994], ["P", "2a", 0.1912, 0.102, 0.3428], ["P", "2a", 0.3269, 0.3908, 0.0564], ["P", "2a", 0.5838, 0.0455, 0.3632], ["P", "2a", 0.6064, 0.1911, 0.7445], ["P", "2a", 0.6705, 0.3302, 0.99], ["O", "2a", 0.0754, 0.0586, 0.4285], ["O", "2a", 0.1043, 0.0502, 0.1966], ["O", "2a", 0.1806, 0.2867, 0.9921], ["O", "2a", 0.2208, 0.2438, 0.3459], ["O", "2a", 0.2987, 0.502, 0.9588], ["O", "2a", 0.3386, 0.4313, 0.198], ["O", "2a", 0.4003, 0.0312, 0.41], ["O", "2a", 0.5308, 0.0488, 0.7351], ["O", "2a", 0.5096, 0.2545, 0.6133], ["O", "2a", 0.542, 0.3317, 0.0815], ["O", "2a", 0.5373, 0.2468, 0.8615], ["O", "2a", 0.5958, 0.1752, 0.3156], ["O", "2a", 0.7026, 0.4571, 0.9437], ["O", "2a", 0.7531, 0.0115, 0.9798], ["O", "2a", 0.8302, 0.188, 0.8021], ["O", "2a", 0.8505, 0.2524, 0.0705]], "relaxed_in": "r²SCAN", "starting_structure": "a calculated one from the Materials Project"}, "ground_state": {"method": "r²SCAN", "program": "dft", "energy_above_hull_meV_per_atom": 54}, "notes_on_the_results": {"notes": ["By their coarse meshes of k-points, the list's energies can be several meV off.", "The magnetic order is undecided, since the lowest states are too close to rank with confidence. One of them has opposed spins and no net moment, and the values are for another.", "No state is clearly lower than this one, of those found from 11 collinear starts. The list's distances and energies, per magnetic atom, are from rougher runs with fewer k-points, on the structure relaxed from parallel spins. With the full k-points, and relaxed only where that promised a gain, the best other state lies 0.2 meV per magnetic atom lower. That is so slight that parallel spins are shown by convention. The gap depends on the order: in r²SCAN and on the same k-points, another state, with opposed spins and no net moment, has a gap that is 0.15 eV wider. The list leaves out further states, from +0.3 up. The atoms that count as magnetic here are half of the Sb and 19% of the O.", "Where a spin is spread over several atoms, as here, the gap in r²SCAN was typically about half of HSE06's in our tests.", "By the formula's charges, its Sb has a partly filled s shell, so in the real crystal those ions may split into two valences, and have no moments. In our tests the lowest forms of BaBiO₃, SrBiO₃ and BiO₂ had two Bi sites and no moments."]}}